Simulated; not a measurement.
{"formula": "La4As3F", "space_group": "Cmmm", "property": "Bader charges", "method": {"name": "r²SCAN+rVV10, with Bader's analysis of the density", "program": "our DFT code", "known_error": "In our tests on over 100 crystals, our DFT code's and VASP's mean charges of an element differed by 0.01 e in the median, and by about 0.3 e at most, in perchlorates, where our DFT code's match a calculation with all the electrons."}, "notes": ["A Bader charge is not an oxidation state: in a salt it's usually smaller, and in an alloy it also counts how the atoms share the space.", "Our own script averages the atoms' charges, and gives any maximum of the density on a bond between two like atoms of a non-metal or metalloid to those atoms.", "Electrons between the atoms, as in an electride, count as an atom's unless the density has a maximum there."], "structure": {"cell": {"a": 8.465, "b": 11.946, "c": 4.277}, "sites": [["La", "4g", 0.2516, 0, 0], ["La", "4j", 0, 0.2467, 0.5], ["As", "2c", 0.5, 0, 0.5], ["As", "4e", 0.25, 0.25, 0], ["F", "2d", 0, 0, 0.5]], "relaxed_in": "r²SCAN+rVV10", "starting_structure": "a calculated one from the Alexandria database"}, "values": {"mean_charges_e": {"La": 1.56, "As": -1.78, "F": -0.91}, "mean_basin_volumes_Å3": {"La": 24.2, "As": 34.0, "F": 17.3}}, "ground_state": {"method": "r²SCAN+rVV10", "program": "our DFT code", "energy_above_hull_meV_per_atom": 92, "magnetic_order": "none"}, "run_times": {"this_property": ["Our DFT code, r²SCAN+rVV10 single point with Bader charges (8 atoms, 384 k-points): 56 s on 4 vCPUs (Intel Xeon)."]}}